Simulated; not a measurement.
{"formula": "Pd3Ag4Au4", "space_group": "Amm2", "property": "Bader charges", "method": {"name": "r²SCAN, with Bader's analysis of the density", "program": "our DFT code", "known_error": "In our tests on over 100 crystals, our DFT code's and VASP's mean charges of an element differed by 0.01 e in the median, and by about 0.3 e at most, in perchlorates, where our DFT code's match a calculation with all the electrons."}, "notes": ["A Bader charge is not an oxidation state: in a salt it's usually smaller, and in an alloy it also counts how the atoms share the space.", "Our own script averages the atoms' charges, and gives any maximum of the density on a bond between two like atoms of a non-metal or metalloid to those atoms.", "Electrons between the atoms, as in an electride, count as an atom's unless the density has a maximum there.", "The values leave out spin–orbit coupling."], "structure": {"cell": {"a": 8.038, "b": 4.019, "c": 11.952}, "sites": [["Pd", "2a", 0, 0, 0], ["Pd", "4c", 0.2552, 0, 0.1623], ["Ag", "2a", 0, 0, 0.3312], ["Ag", "2b", 0.5, 0, 0.3345], ["Ag", "4c", 0.255, 0, 0.8328], ["Au", "2a", 0, 0, 0.6642], ["Au", "2b", 0.5, 0, 0.6592], ["Au", "4c", 0.2532, 0, 0.4983]], "relaxed_in": "r²SCAN", "starting_structure": "a calculated one from the Alexandria database"}, "values": {"mean_charges_e": {"Pd": 0.0, "Ag": 0.19, "Au": -0.19}, "mean_basin_volumes_Å3": {"Pd": 16.3, "Ag": 16.4, "Au": 19.6}}, "ground_state": {"method": "r²SCAN", "program": "our DFT code", "energy_above_hull_meV_per_atom": 75, "magnetic_order": "none"}, "notes_on_the_results": {"notes": ["The remaining notes are on the crystal's structure and ground state.", "Another structure of this formula, one from Alexandria in space group C2/m, lies 64 meV per atom below the crystal."]}, "run_times": {"this_property": ["Our DFT code, r²SCAN single point with Bader charges (11 atoms, 432 k-points): 44 s on 4 vCPUs (AMD EPYC)."]}}